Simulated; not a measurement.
{"formula": "VRh4Ga3", "space_group": "P4/mmm", "property": "altermagnetism and spin splitting", "method": {"name": "r²SCAN", "program": "dft", "known_error": "Its classing of a given order agreed with a second analysis for all 137 antiferromagnets in our tests, so it is as sure as the calculated order and structure."}, "notes": ["In the calculated order, spins are opposed in all of the V–V pairs at 4.24 Å and in none at 6.00 Å. The real crystal's pattern can be another.", "The remaining notes are on the crystal's structure and ground state.", "r²SCAN can give a metal moments that are too large, or that the real one lacks, and can choose the wrong order."], "values": {"is_altermagnet": false, "largest_spin_moment_within_a_sphere_μB": 1.8}, "structure": {"cell": {"a": 4.24, "c": 6.073}, "sites": [["V", "1a", 0, 0, 0], ["Rh", "4i", 0, 0.5, 0.2558], ["Ga", "1b", 0, 0, 0.5], ["Ga", "1c", 0.5, 0.5, 0], ["Ga", "1d", 0.5, 0.5, 0.5]], "relaxed_in": "r²SCAN", "starting_structure": "a calculated one from the Alexandria database"}, "ground_state": {"method": "r²SCAN", "program": "dft", "energy_above_hull_meV_per_atom": 10, "magnetic_order": "antiferromagnetic"}, "notes_on_the_results": {"notes": ["It isn't an altermagnet, since a translation takes one spin's atoms to the other's, which makes the two spins' bands the same at every k-point. None of the orders that were searched is one."]}}